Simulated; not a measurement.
{"formula": "Ge4Se3S", "space_group": "Pmn2_1", "property": "relaxed structure and formation energy", "method": {"name": "r²SCAN", "program": "dft", "known_error": "On compounds other than oxides and halides in our tests, it missed measured formation enthalpies by 0.06 eV per atom and volumes by 1.6% on average. Its competing phases and elements may have used any of our builds. Put on one zero, their energies agreed within 0.13 meV per atom in nine of ten, but about one magnetic run in fifty ended in another state."}, "notes": ["A learned potential took the relaxation's first steps, and DFT finished it. No distortion of lower symmetry was looked for, except any that an order of spins or orbitals brings, so the crystal may be unstable against one.", "The hull is built from a list of measured and predicted phases of these elements, in the same method. Most of those were relaxed by a learned potential and then loosely by DFT, which in a few left the potential's cell as it was.", "A label such as Ge1 counts that element's sites, in the structure's order.", "The formation energy is relative to diamond Ge, trigonal Se and orthorhombic S₈.", "Our list of phases has no other structure of this formula, so none was compared."], "structure": {"cell": {"a": 11.241, "b": 5.733, "c": 5.728}, "sites": [["Ge", "2a", 0, 0.2075, 0], ["Ge", "2a", 0, 0.7789, 0.5245], ["Ge", "4b", 0.2488, 0.7232, 0.0049], ["Se", "2a", 0, 0.2253, 0.4562], ["Se", "4b", 0.2499, 0.2704, 0.9542], ["S", "2a", 0, 0.7882, 0.9498]], "relaxed_in": "r²SCAN", "before_relaxation": {"source": "a calculated one from the Alexandria database", "space_group": "Pmn2_1", "cell": {"a": 11.263, "b": 5.698, "c": 5.731}, "sites": [["Ge", "2a", 0, 0.2085, 0], ["Ge", "2a", 0, 0.7724, 0.5235], ["Ge", "4b", 0.247, 0.7352, 0.004], ["Se", "2a", 0, 0.2357, 0.4633], ["Se", "4b", 0.2499, 0.2569, 0.9613], ["S", "2a", 0, 0.7756, 0.9561]]}}, "values": {"formation_energy_eV_per_atom": -0.16, "energy_above_hull_meV_per_atom": 94, "cohesive_energy_eV_per_atom": 3.42, "band_gap_eV": 0.97, "gap_is_direct": false, "least_direct_gap_eV": 1.01, "density_g_per_cm3": 5.03, "volume_Å3_per_atom": 23.08, "magnetic_order": "none", "dimensions_of_bonding": 3, "is_polar": true, "nearest_neighbours_Å": {"Ge–S": 2.42, "Ge–Se": 2.57}, "neighbours": {"Ge1": "1 S at 2.42 Å and 4 Se (1 at 2.62, 2 at 2.84 and 1 at 3.12 Å) [GeSSe₄ square pyramid]", "Ge2": "1 S at 2.44 Å and 4 Se (1 at 2.59, 2 at 2.85 and 1 at 3.20 Å) [1 more S at 3.29 Å]", "Ge3": "5 Se at 2.57 to 3.15 Å and 1 S at 2.84 Å [GeSe₅S octahedron, uneven bonds, angles 82 to 97°]", "Se1": "6 Ge at 2.59 to 3.20 Å", "Se2": "6 Ge at 2.57 to 3.15 Å", "S": "4 Ge (1 at 2.42, 1 at 2.44 and 2 at 2.84 Å, the nearest two 98° apart)"}, "shortest_distances_of_other_pairs_Å": {"Ge–Ge": 3.67}, "lowest_mixture_of_other_formulas": [{"formula": "GeSe2", "space_group": "P2_1/c", "share_of_atoms": 0.562, "formation_energy_eV_per_atom": -0.317, "structure_is_from": "the Materials Project"}, {"formula": "Ge", "share_of_atoms": 0.25}, {"formula": "GeS2", "space_group": "P2_1/c", "share_of_atoms": 0.188, "formation_energy_eV_per_atom": -0.402, "structure_is_from": "the Materials Project"}], "energy_above_that_mixture_meV_per_atom": 94}, "measured": ["Measured on GeS0.25Se0.75 (alloy, Pnma): band gap 1.27 eV (nanostructure, diffuse reflectance)."], "notes_on_the_results": {"notes": ["Through their 4 Se and 1 S, Ge1 and Ge2 each share edges with 7 Ge, and corners with 9 Ge (Ge–Se–Ge 85 to 176°). Through its 5 Se and 1 S, Ge3 shares edges with 10 Ge, and corners with 8 Ge (Ge–Se/S–Ge 96 to 178°).", "The relaxed crystal is itself among the listed phases, one from Alexandria.", "No moments survive from a start with parallel spins.", "The band gap is indirect, from a point near k = (0, 0.5, 0.28) to a point near k = (0.02, 0.49, 0.49). At their nearest, the two edges' k-points lie 0.23 Å⁻¹ apart. The least direct gap lies at a point near k = (0, 0.5, 0.47). Here k is in the reciprocal axes of the conventional cell.", "At its size, the gap in r²SCAN is typically 20 to 40% too narrow, by our tests, and can be under half the real one."]}, "run_times": {"relaxation_and_ground_state": ["The learned potential PET-MAD, first guess at the structure, which DFT may not use (16 atoms): 11 s on 4 vCPUs (Intel Xeon).", "r²SCAN single point (16 atoms, 24 k-points, spin-polarised): 29 s on 4 vCPUs (AMD EPYC).", "r²SCAN relaxation, 2 runs (16 atoms, 24 k-points): 43 s (8 steps) and 44 s (6 steps) on 4 vCPUs (AMD EPYC).", "r²SCAN relaxation (16 atoms, 100 k-points, 7 steps): 26 s on 16 vCPUs (AMD EPYC).", "r²SCAN single point with band energies, 2 runs (16 atoms, 24 k-points): 14 s (bands at 37 k-points) and 17 s (bands at 57 k-points) on 16 vCPUs (AMD EPYC).", "r²SCAN single point with band energies, 3 runs (16 atoms, 24 k-points): from 26 s (bands at 11 k-points) to 35 s (bands at 28 k-points) on 4 vCPUs, summing to 91 s.", "Together these used 30 vCPU-minutes."]}}